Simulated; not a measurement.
{"formula": "GaP", "space_group": "P6_3mc", "property": "point defect", "of": {"defect": "interstitial H"}, "method": {"name": "HSE06 supercell at one k-point, with the atoms held where r²SCAN left them after a search in PBEsol, and corrected for its size", "program": "VASP 6.6.1, with our DFT code for the band gap and the permittivities, and pydefect 0.10.1 for the correction", "known_error": "Hydrogen's levels were 0.09 eV from measured ones on average in eight semiconductors."}, "notes": ["Charges from +1 to −1 were calculated, in a supercell of 48 atoms whose images lie 10.0 Å apart. There, at one mean-value k-point, away from Γ, VASP relaxed twelve defect structures with PBEsol, and then, with r²SCAN, the best at each charge that the defect held. A relaxation stops, often at its first step in the second functional, once it is predicted to gain under 4 meV more in the first or 8 meV in the second, and that gain is counted. One that runs out of steps may have up to 50 meV left. The size correction (after Kumagai and Oba) uses a static permittivity of 10.9 to 11.6 by axis.", "Only the nearest neighbours are listed, so longer bonds may be left out.", "The remaining notes are on the crystal's structure and ground state.", "The gap in r²SCAN is typically 20 to 30% too narrow, by our tests."], "structure": {"cell": {"a": 3.844, "c": 6.334}, "sites": [["Ga", "2b", "1/3", "2/3", 0], ["P", "2b", "1/3", "2/3", 0.3739]], "relaxed_in": "r²SCAN", "starting_structure": "a calculated one from the Open Quantum Materials Database"}, "values": {"host_band_gap_eV": 2.17, "stable_charges": [1, -1], "transition_levels": [{"charges": "+1/-1", "above_valence_band_eV": 1.15, "below_conduction_band_eV": 1.01}]}, "ground_state": {"method": "r²SCAN", "program": "our DFT code", "energy_above_hull_meV_per_atom": 10, "magnetic_order": "none"}, "notes_on_the_results": {"notes": ["VASP then ran HSE06 on three of the defect's structures and on the perfect cell, with the atoms held. Those are the states that were stable in r²SCAN or might become so, and the hybrid hasn't tested any other charge. The valence-band top is the perfect cell's highest level, moved by r²SCAN's step from its k-point to the true top, and the gap of 2.2 eV is HSE06's by our DFT code.", "As the Fermi level rises through the gap, the defect's charge goes from +1 to −1. (+1/−1) lies 1.15 eV above the valence-band top and 1.01 eV below the conduction-band bottom. It takes more than one electron at once (negative U), and there the charge 0 lies 0.26 eV higher.", "Counting from the valence-band top, the study from r²SCAN's energies, in the same gap, has (+1/−1) at 1.09 eV.", "At a charge of +1, it has 1 P at 1.40 Å. At a charge of −1, it has 1 Ga at 1.70 Å.", "The remaining notes are on the crystal's structure and ground state.", "The crystal lies 10 meV per atom above another structure of this formula, a measured one (COD 9008846) in space group F-43m."]}, "run_times": {"this_property": ["Our DFT code, r²SCAN single point (4 atoms, 144 k-points): 5 s on 4 vCPUs (Intel Xeon Platinum 8375C).", "Our DFT code, HSE06 single point with band energies (4 atoms, 144 k-points, bands at 2 k-points): 13 s on 16 vCPUs (AMD EPYC).", "Our DFT code, r²SCAN single point with band energies (4 atoms, 320 k-points, bands at 4 k-points): 5 s on 4 vCPUs (AMD EPYC).", "Our DFT code, r²SCAN DFPT Γ-point phonons, permittivity and Born charges with their ground state (4 atoms, 245 k-points, 600-point k-mesh for the density and further k-points of its own for the field's response): 34 s on 4 vCPUs (AMD EPYC).", "pydefect, finite-size charge corrections, 14 runs: 2 to 3 s each on 4 vCPUs (AMD EPYC), summing to 30 s.", "Its runs, timed or not, include those on the perfect crystal, and the semilocal search for the defect's structures."]}}